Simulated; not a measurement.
{"formula": "WMoSe2S2", "space_group": "P3m1", "property": "refractive index and optical absorption", "method": {"name": "r²SCAN with spin–orbit coupling, by independent particles, with the shift that would give HSE06's gap without the coupling, and without excitons, local fields or phonons", "program": "dft", "known_error": "In our tests it missed 15 measured gaps of compounds of Tl, Pb or Bi by 0.4 eV on average, mostly too low, and eight refractive indices were 4% too high."}, "notes": ["Each transition is smeared by 0.1 eV, which limits how well an onset is placed.", "Local fields would lower the index and the absorption most for light polarised perpendicular to its layers. In our tests on four layered semiconductors, that index less the one within the layers was 0.2 to 0.6 too high, so a large birefringence may be half the real one, and a small one many times too small or of the wrong sign.", "The remaining notes are on the crystal's structure and ground state.", "With spin–orbit coupling a gap in r²SCAN+rVV10 is usually too narrow, so it needn't be nearer the real one than the gap without."], "caution": "Some of these results are doubtful; see the notes after them.", "structure": {"cell": {"a": 3.234, "c": 25.594}, "sites": [["W", "1a", 0, 0, 0], ["W", "1b", "1/3", "2/3", 0.2505], ["Mo", "1a", 0, 0, 0.5002], ["Mo", "1b", "1/3", "2/3", 0.7497], ["Se", "1a", 0, 0, 0.1845], ["Se", "1a", 0, 0, 0.3165], ["Se", "1a", 0, 0, 0.684], ["Se", "1a", 0, 0, 0.8154], ["S", "1b", "1/3", "2/3", 0.0602], ["S", "1b", "1/3", "2/3", 0.4402], ["S", "1b", "1/3", "2/3", 0.5603], ["S", "1b", "1/3", "2/3", 0.9398]], "relaxed_in": "r²SCAN+rVV10", "starting_structure": "a calculated one from the Alexandria database"}, "values": {"refractive_index_at_long_wavelengths": 3.51, "electronic_permittivity": 12.3, "refractive_index_at_589_nm": 4.36, "refractive_index_at_589_nm_by_polarisation": {"across c": 4.8, "along c": 3.3}, "birefringence_at_long_wavelengths": 0.759, "birefringence_at_589_nm": 1.503, "abbe_number": null, "onset_of_direct_absorption_at_1_per_μm_eV": 1.71, "onset_above_band_gap_eV": 1.03, "onset_of_direct_absorption_at_10_per_μm_eV": 2.12, "direct_absorption_at_589_nm_per_μm": 9.5, "efficiency_of_an_ideal_solar_cell_0.5_μm_thick_by_direct_absorption_percent": 8.6}, "ground_state": {"method": "r²SCAN+rVV10", "program": "dft", "energy_above_hull_meV_per_atom": 29, "magnetic_order": "none"}, "notes_on_the_results": {"notes": ["Every transition is moved up by 0.25 eV, which without the coupling would make the least direct gap 0.91 eV, as in HSE06. The coupling narrows r²SCAN's least direct gap by 0.23 eV, to 0.43 eV, which the shift makes 0.68 eV. The band gap is taken as 0.68 eV too, since the change in r²SCAN's would leave the one in HSE06 at 0.73 eV, above that direct gap.", "Direct absorption that is under 1 per μm, but can still matter in a thick piece, begins at the least direct gap of 0.68 eV.", "Some polarisation reaches 1 per μm at 1.69 eV, and at 2.25 eV all of them do, a spread of 0.55 eV. By axis, it is first reached at 1.69 eV across c and 2.25 eV along c.", "Up to 8 eV, the mean ε₂, smoothed by 0.1 eV, has peaks of 16 at 3.1 eV and 13 at 5.2 eV.", "Light of 589 nm lies above the direct gap, so the index there is the real part of a complex one, which we haven't tested and which can change fast with the wavelength. The mean index rises by 0.1797 from 656 to 486 nm, for an Abbe number of 18.7, which doesn't count, since the crystal absorbs at or near those wavelengths.", "Sunlight (AM1.5G) offers 61.1 mA/cm² above the band gap of 0.68 eV, of which a film 500 nm thick on a mirror, with no reflection at its front, absorbs 24.4. With only the radiative loss of a perfect absorber with that gap, a film's efficiency would be 8.6%.", "Without the coupling, by the same functional and shift, absorption would reach 1 per μm at 1.81 eV, which is 0.93 eV above its band gap of 0.88 eV; the spread between polarisations would be 0.56 eV; at 589 nm the absorption would be 9.9 per μm and the index 4.38; a film's efficiency would be 11.2%.", "The onsets share the error of HSE06's gap. In our tests on 27 semiconductors to which it gave under 1 eV, HSE06 missed the measured gap by 0.2 eV on average.", "The remaining notes are on the crystal's structure and ground state.", "The crystal's relaxation moved far from the starting structure.", "At its size, the gap in r²SCAN+rVV10 is typically 20 to 40% too narrow, by our tests, and can be under half the real one."]}, "run_times": {"this_property": ["r²SCAN single point, 2 runs (12 atoms): 7 s (49 k-points) and 20 s (225 k-points) on 4 vCPUs (AMD EPYC).", "r²SCAN single point with band energies (12 atoms, 144 k-points, bands at 122 k-points): 19 s on 16 vCPUs (AMD EPYC).", "r²SCAN single point with band energies, 2 runs (12 atoms, 144 k-points): 21 s (bands at 21 k-points) and 31 s (bands at 38 k-points) on 4 vCPUs (AMD EPYC).", "HSE06 single point with band energies (12 atoms, 144 k-points, bands at 3 k-points): 75 s on 16 vCPUs (AMD EPYC).", "HSE06 single point (12 atoms, 144 k-points): 39 s on 16 vCPUs (AMD EPYC).", "r²SCAN+SOC single point with band energies (12 atoms, 144 k-points, with a search for the band edges over many further k-points): 33 s on 16 vCPUs (AMD EPYC).", "r²SCAN+SOC single point with independent-particle optics (12 atoms, 225 k-points, 6,075-point k-mesh for the optics, 276 bands): 15 min on 16 vCPUs (AMD EPYC).", "r²SCAN single point with independent-particle optics (12 atoms, 225 k-points, 6,075-point k-mesh for the optics, 138 bands): 1.9 min on 16 vCPUs (AMD EPYC).", "r²SCAN single point with independent-particle optics (12 atoms, 144 k-points, 138 bands, k·p interpolation between the k-points): 79 s on 4 vCPUs (AMD EPYC).", "Together these used 5.5 vCPU-hours."]}}